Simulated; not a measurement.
{"formula": "MnZn2", "space_group": "P6/mmm", "property": "optical response and colour of a metal", "method": {"name": "r²SCAN", "program": "dft", "known_error": "In our tests on 21 metals, its reflectance near 633 nm missed the measured one by 4 percentage points in the median, but by 19 to 28 in copper, TiN and AuAl₂, and in an earlier test by 38 in VN."}, "notes": ["The spectrum is that of independent particles, without local fields or spin–orbit coupling. The free electrons' damping isn't calculated, but taken as 0.1 eV. The transitions between bands are smeared by 0.1 eV, and their lifetimes, which would smooth peaks and dips, are left out.", "A reflectance is a flat surface's at normal incidence, and the colour is that of its mirror reflection in daylight. They and ε are means over polarisations. The film is free-standing and has that mean ε, and the sunlight is AM1.5G. The sphere is far smaller than the wavelength, and a value for a range is a mean over photon energy. The dip is the lowest clear local minimum from 390 to 750 nm, and its place is only rough.", "These are the figures of the magnetic order that is given, and can change much with that order. The plasma energy and colour can be far off if the moments are false. Its magnetic order, with its orbitals, has less symmetry than the structure, and so adds to any difference between polarisations. Domains, or warmth, would average that part out.", "The lowest plasmon is taken as the first energy at which ε₁ rises through zero with an ε₂ under 2, or under 5 if that zero is sharp. The strongest peak of energy loss can lie far higher. Over 8 eV ε₁ often grazes zero, so the plasmon can be many eV wide, and another zero could have counted. Its energy hasn't been tested against measurement.", "The remaining notes are on the crystal's structure and ground state.", "A non-collinear magnetic order, of which none was calculated, may be lower.", "r²SCAN can give a metal moments that are too large, or that the real one lacks, and can choose the wrong order.", "r²SCAN's large moments on Mn made several metals' volumes over 5% too large in our tests."], "caution": "The crystal's structure or ground state is in some doubt; see the notes after the results.", "values": {"unscreened_plasma_energy_of_free_electrons_eV": 4.15, "polarisation_of_plasmon_and_onset": "along c", "lowest_plasmon_eV": 13.86, "interband_onset_eV": null, "reflectance_percent": {"450 nm": 51, "550 nm": 53, "633 nm": 56, "650 nm": 56}, "permittivity_at_633_nm": {"ε1": -1.4, "ε2": 22}, "dip_in_reflectance": {"wavelength_nm": 490, "reflectance_percent": 48}, "interband_ε2": {"0.5 eV": 38, "0.75 eV": 44, "1 eV": 47, "1.25 eV": 36, "1.5 eV": 26, "2 eV": 21, "3 eV": 23, "5 eV": 7.2}, "plasmonic_quality_−ε1/ε2_at_633_nm": 0.06, "colour_CIELAB": {"L*": 78, "a*": 3, "b*": 2, "C*": 4}, "sunlight_absorbed_by_an_opaque_piece_percent": 40, "daylight_through_a_10_nm_film_percent": 24, "width_of_hyperbolic_range_eV": null, "absorption_of_a_small_sphere_in_water_um2_per_um3": {"400 to 700 nm": 13, "700 to 1350 nm": 4.9}, "mean_interband_ε2_from_800_to_2500_nm": 39}, "structure": {"cell": {"a": 4.235, "c": 2.771}, "sites": [["Mn", "1a", 0, 0, 0], ["Zn", "2d", "1/3", "2/3", 0.5]], "relaxed_in": "r²SCAN", "starting_structure": "a calculated one from the Alexandria database"}, "ground_state": {"method": "r²SCAN", "program": "dft", "energy_above_hull_meV_per_atom": 0, "magnetic_order": "antiferromagnetic"}, "notes_on_the_results": {"notes": ["The free electrons' plasma energy is 4.15 eV (4.0 across c and 4.5 along c). The plasmon is given for light polarised along c, where the crystal conducts best. That polarisation's ε₁ first rises through zero at 1.57 eV, but with an ε₂ of 18 that is too damped to count as a plasmon. The lowest zero that is sharp, or has little loss, is the plasmon at 13.86 eV.", "Up to 8 eV, the mean ε₂ of the transitions between bands has a local peak of 23 at 3.0 eV. For light polarised along c, the ε₂ of the transitions between bands is already over 1 at 0.3 eV, the lowest energy that is looked at, so no onset is given. A clear window, in which it stays under 1 just above the plasmon, is looked for only where the plasmon lies under 5 eV.", "At 633 nm, by axis, ε is −3.0 + 22i across c and 1.9 + 21i along c. Depending on the polarisation, the reflectance runs from 53 to 61%, a contrast of 8 points.", "The absorption of a small sphere of it in water has no strong, clear peak between 0.5 and 5 eV, but rises to 72 μm² per μm³ by 5 eV. The sphere's plasmon needs ε₁ near −3.5 and a small ε₂.", "From 1.58 eV to 2.98 eV, ε₁ is negative for one polarisation and positive for another, and that is the widest of several such stretches. But to count as hyperbolic it has to be larger in size than ε₂ in both, and no such range is 0.05 eV wide. Within that stretch it comes nearest at 2.39 eV, where ε is −1.8 + 15i across c and 4.8 + 15i along c.", "The order of its spins splits polarisations that the structure makes alike, so its contrast between polarisations and any hyperbolic range may owe something to that order, and aren't given as values.", "The remaining notes are on the crystal's structure and ground state.", "In its magnetic order, a distortion strains the crystal by up to 0.3%, which is averaged out in the structure that is given."]}, "run_times": {"this_property": ["r²SCAN single point with independent-particle optics (6 atoms, 1,040 k-points, 520-point k-mesh for the optics, 78 bands, k·p interpolation between the k-points, spin-polarised): 2.4 min on 4 vCPUs (Intel Xeon)."]}}